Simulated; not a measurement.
{"formula": "Ba2Au4In3Sn", "space_group": "P-4m2", "property": "optical response and colour of a metal", "method": {"name": "r²SCAN", "program": "dft", "known_error": "In our tests on 21 metals, its reflectance near 633 nm missed the measured one by 4 percentage points in the median, but by 19 to 28 in copper, TiN and AuAl₂, and in an earlier test by 38 in VN."}, "notes": ["The spectrum is that of independent particles, without local fields or spin–orbit coupling. The free electrons' damping isn't calculated, but taken as 0.1 eV. The transitions between bands are smeared by 0.1 eV, and their lifetimes, which would smooth peaks and dips, are left out.", "A reflectance is a flat surface's at normal incidence, and the colour is that of its mirror reflection in daylight. They and ε are means over polarisations. The film is free-standing and has that mean ε, and the sunlight is AM1.5G. The sphere is far smaller than the wavelength, and a value for a range is a mean over photon energy.", "r²SCAN puts the filled d bands of Au too high, so any transitions from them begin too low, in a true metal by some tenths of an eV.", "The lowest plasmon is taken as the first energy at which ε₁ rises through zero with an ε₂ under 2, or under 5 if that zero is sharp. The strongest peak of energy loss can lie far higher. Over 8 eV ε₁ often grazes zero, so the plasmon can be many eV wide, and another zero could have counted. Its energy hasn't been tested against measurement."], "values": {"unscreened_plasma_energy_of_free_electrons_eV": 4.19, "least_unscreened_plasma_energy_over_polarisations_eV": 2.63, "polarisation_of_plasmon_and_onset": "across c", "lowest_plasmon_eV": 10.12, "interband_onset_eV": null, "reflectance_percent": {"450 nm": 58, "550 nm": 64, "633 nm": 68, "650 nm": 69}, "permittivity_at_633_nm": {"ε1": -13, "ε2": 16}, "interband_ε2": {"0.5 eV": 68, "0.75 eV": 50, "1 eV": 33, "1.25 eV": 27, "1.5 eV": 28, "2 eV": 15, "3 eV": 6.0, "5 eV": 6.0}, "plasmonic_quality_−ε1/ε2_at_633_nm": 0.78, "colour_CIELAB": {"L*": 85, "a*": -1, "b*": 7, "C*": 7}, "sunlight_absorbed_by_an_opaque_piece_percent": 34, "daylight_through_a_10_nm_film_percent": 30, "width_of_hyperbolic_range_eV": 0.0, "absorption_of_a_small_sphere_in_water_um2_per_um3": {"400 to 700 nm": 25, "700 to 1350 nm": 4.8}, "mean_interband_ε2_from_800_to_2500_nm": 39}, "structure": {"cell": {"a": 4.907, "c": 10.967}, "sites": [["Ba", "2g", 0, 0.5, 0.245], ["Au", "1a", 0, 0, 0], ["Au", "1b", 0.5, 0.5, 0], ["Au", "2g", 0, 0.5, 0.6294], ["In", "1c", 0.5, 0.5, 0.5], ["In", "2g", 0, 0.5, 0.8815], ["Sn", "1d", 0, 0, 0.5]], "relaxed_in": "r²SCAN", "starting_structure": "a calculated one from the Alexandria database"}, "ground_state": {"method": "r²SCAN", "program": "dft", "energy_above_hull_meV_per_atom": 14, "magnetic_order": "none"}, "notes_on_the_results": {"notes": ["The free electrons' plasma energy is 4.19 eV (4.8 across c and 2.6 along c). The plasmon is given for light polarised across c, where the crystal conducts best. With the transitions between bands, the lowest plasmon lies at 10.12 eV, where that polarisation's ε₁ rises through zero and ε₂, with the free electrons' part, is 1.2.", "For light polarised across c, the ε₂ of the transitions between bands is already over 1 at 0.3 eV, the lowest energy that is looked at, so no onset is given. A clear window, in which it stays under 1 just above the plasmon, is looked for only where the plasmon lies under 5 eV.", "At 633 nm, depending on the polarisation, it reflects 71% across c and 62% along c, a contrast of 9 points.", "The absorption of a small sphere of it in water has no strong, clear peak between 0.5 and 5 eV, but rises to 76 μm² per μm³ by 5 eV. The sphere's plasmon needs ε₁ near −3.5 and a small ε₂.", "From 2.95 eV to 4.06 eV, ε₁ is negative for one polarisation and positive for another, and that is the widest of several such stretches. But to count as hyperbolic it has to be larger in size than ε₂ in both, and no such range is 0.05 eV wide. Within that stretch it comes nearest at 3.80 eV, where ε is −1.6 + 4.8i across c and 1.9 + 7.5i along c."]}, "run_times": {"this_property": ["r²SCAN single point with independent-particle optics (10 atoms, 256 k-points, 128-point k-mesh for the optics, 161 bands, k·p interpolation between the k-points): 2.4 min on 4 vCPUs (AMD EPYC)."]}}